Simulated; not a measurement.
{"formula": "LiMgTl", "space_group": "P6_3/mmc", "property": "electric field gradients and quadrupole couplings", "method": {"name": "r²SCAN", "program": "dft", "known_error": "In our tests on 74 crystals, 83 quadrupole couplings of various elements lay typically 10% from the measured ones, and within 25% four times in five, though small ones can be far off."}, "notes": ["The gradients are for atoms at rest. Vzz is the tensor's principal value of largest size. A coupling is the size of eQVzz/h, for the isotope's tabulated quadrupole moment Q (Stone, IAEA, INDC(NDS)-0833, 2021).", "Spin–orbit coupling is left out, which can move the gradients at and beside Tl. In our tests it moved some heavy elements' by next to nothing, and Bi's in Bi₂Se₃ by over half.", "We haven't compared a gradient at Tl with measurement, so the known error doesn't cover it."], "caution": "Some of these results are doubtful; see the notes after them.", "structure": {"cell": {"a": 4.832, "c": 6.095}, "sites": [["Li", "2c", "1/3", "2/3", 0.25], ["Mg", "2a", 0, 0, 0], ["Tl", "2d", "1/3", "2/3", 0.75]], "relaxed_in": "r²SCAN", "starting_structure": "a calculated one from the Open Quantum Materials Database"}, "values": {"sites": {"Li": {"Vzz_1e21_V_per_m2": 0.03}, "Mg": {"Vzz_1e21_V_per_m2": -0.4, "asymmetry": 0.0, "Vzz_axis": "along c (towards a neighbouring Mg)", "isotope": "25Mg", "quadrupole_coupling_size_MHz": 1.92, "highest_NQR_line_MHz": 0.577}, "Tl": {"Vzz_1e21_V_per_m2": 19.8, "asymmetry": 0.0}}}, "ground_state": {"method": "r²SCAN", "program": "dft", "energy_above_hull_meV_per_atom": 0, "magnetic_order": "none"}, "notes_on_the_results": {"notes": ["At Li and Tl, a coarser mesh of k-points may change the gradient by up to a quarter, or by 0.04 × 10²¹ V/m² where it is small.", "At Li the asymmetry comes out as 0.00, and 7Li's coupling and highest NQR line as 0.033 and 0.016 MHz. Only Vzz is given as a value, and it shows only that the gradient is near zero, since in a metal so small a one may be mostly the k-mesh's noise."]}, "run_times": {"this_property": ["r²SCAN single point with electric field gradients (6 atoms, 4,046 k-points): 9 s on 16 vCPUs (Intel Xeon).", "r²SCAN single point with electric field gradients (6 atoms, 1,859 k-points): 27 s on 4 vCPUs (Intel Xeon).", "Together these used 4.2 vCPU-minutes."]}}